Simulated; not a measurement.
{"formula": "K2Cu3P4O12F4", "space_group": "P2_1/c", "property": "band gap and magnetic moments under pressure", "method": {"name": "r²SCAN, from cells of slightly less and more volume with the shape and atoms relaxed, at 0 K", "program": "dft", "known_error": "In our tests of r²SCAN on nine mostly stiff crystals without moments, the gap's dE/d ln V was on average 1.0 eV from the measured one and its dE/dP 7 meV per GPa, though a soft crystal's error per GPa can be many times that, and those tests say nothing of a magnet's slopes."}, "notes": ["The remaining notes are on the crystal's structure and ground state.", "r²SCAN can choose the wrong magnetic order, or give one to a crystal that really has none."], "caution": "Some of these results are doubtful; see the notes after them.", "structure": {"cell": {"a": 11.32, "b": 5.126, "c": 13.813, "beta": 127.09}, "sites": [["K", "4e", 0.3087, 0.0245, 0.971], ["Cu", "2a", 0, 0, 0], ["Cu", "4e", 0.2841, 0.5131, 0.1753], ["P", "4e", 0.0246, 0.504, 0.889], ["P", "4e", 0.4316, 0.013, 0.3143], ["O", "4e", 0.0707, 0.7162, 0.4312], ["O", "4e", 0.1013, 0.1881, 0.4963], ["O", "4e", 0.1382, 0.5489, 0.2049], ["O", "4e", 0.3192, 0.5963, 0.6885], ["O", "4e", 0.408, 0.204, 0.8288], ["O", "4e", 0.4073, 0.0563, 0.6267], ["F", "4e", 0.097, 0.0563, 0.3242], ["F", "4e", 0.405, 0.6424, 0.8993]], "relaxed_in": "r²SCAN", "starting_structure": "a measured one from the Crystallography Open Database"}, "values": {"gap_slope_with_pressure_meV_per_GPa": null, "gap_slope_with_log_volume_eV": null, "least_direct_gap_slope_with_log_volume_eV": -0.45, "log_moment_slope_with_log_volume": 0.09, "hydrostatic_bulk_modulus_GPa": 34.4}, "ground_state": {"method": "r²SCAN", "program": "dft", "energy_above_hull_meV_per_atom": 0, "band_gap_eV": 1.31, "magnetic_order": "ferrimagnetic", "kind_of_order_is_decided_in_this_method": false}, "notes_on_the_results": {"notes": ["With 2% less and more volume (steps of 0.02 in ln V), and the shape and atoms relaxed, in the same magnetic order, the pressure changes by +0.75 and −0.63 GPa, which is a bulk modulus of 34.4 GPa. Each 1% of volume changes a by 0.45%, b by 0.19% and c by 0.58%, and the angles too.", "The r²SCAN gap changes by +8 meV when squeezed and by +1 meV when stretched. Those make no single slope. The squeezed side alone gives a dE/d ln V of −0.41 eV and the stretched side 0.05, and neither counts as a result.", "The least direct gap changes by +11 meV when squeezed and by −7 meV when stretched, so its dE/d ln V is −0.45 eV and its dE/dP is 13.0 meV per GPa.", "The integral of the spin density's size, which is 0.13 μB per atom, changes by −0.16% when squeezed and by +0.19% when stretched, so d ln m/d ln V is 0.09. The net moment doesn't change.", "A slope of under 1 eV in the volume is within the method's error, so even its sign is unsure.", "The remaining notes are on the crystal's structure and ground state.", "The magnetic order is undecided, since the lowest states are too close to rank with confidence.", "The gap depends on the order: in r²SCAN and on the same k-points, another state, with opposed spins and no net moment, has a gap that is 0.23 eV wider.", "Without a U, the gap in r²SCAN of a compound with moments on an open d shell can be several times too narrow."]}, "run_times": {"this_property": ["r²SCAN relaxation in a fixed cell, 7 runs (50 atoms, 72 k-points, spin-polarised): from 77 s to 3.5 min (both of those: 5 steps) on 16 vCPUs, summing to 13 min.", "r²SCAN single point with band energies, 3 runs (50 atoms, 72 k-points, bands at 37 k-points, spin-polarised): 45 to 78 s each on 16 vCPUs, summing to 2.8 min.", "Together these used 4.3 vCPU-hours."]}}